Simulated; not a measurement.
{"formula": "InVO4", "space_group": "Cmcm", "property": "a U for most anions' p and metals' d shells, and the gap", "method": {"name": "ACBN0, starting from the crystal as relaxed in r²SCAN", "program": "Octopus 16.4; Quantum ESPRESSO 7.5", "run_in": "PBEsol+U by ACBN0", "as_run": ["Octopus calculated a U, less its J, for each shell below, from its own orbitals and occupations by ACBN0, self-consistently in PBEsol, without spin or spin–orbit coupling and with no atom moved."], "by_quantity": ["band gap: PBEsol with ACBN0's U's"], "in_general": "ACBN0 gives most anions' p shells and most metals' filled or filling d shells a U, from their Hartree–Fock energy, self-consistently in PBEsol without spin–orbit coupling. Its orbitals aren't orthogonalised, which can change gaps by 1 eV. A magnet starts from its ground state's order, and its orbitals' states aren't searched. On 67 crystals, four magnetic, our tests missed measured gaps by 0.5 eV on average, and by up to 2.4. Octopus calculates the U's and the bands, and Quantum ESPRESSO checks the gap with the same U's. Our own scripts read the gaps from them."}, "notes": ["Octopus calculated a U, less its J, for each shell below, from its own orbitals and occupations by ACBN0, self-consistently in PBEsol, without spin or spin–orbit coupling and with no atom moved.", "The band edges were sought on the k-mesh, and at the ground state's own edges and nearest valleys."], "structure": {"cell": {"a": 5.745, "b": 8.523, "c": 6.645}, "sites": [["In", "4a", 0, 0, 0], ["V", "4c", 0, 0.3599, 0.25], ["O", "8f", 0, 0.248, 0.0458], ["O", "8g", 0.2431, 0.9752, 0.25]], "relaxed_in": "r²SCAN", "starting_structure": "a measured one from the Crystallography Open Database"}, "values": {"band_gap_by_ACBN0_in_eV": 4.17, "mean_U_of_the_most_electronegative_anion's_p_shell_by_ACBN0_in_eV": 8.4}, "notes_on_the_results": {"notes": ["Hubbard U: In 4d 13.93, V 3d 0.48, O1 2p 8.17 and O2 2p 8.54 eV. No other shell gets one. A state counts towards a U by its share on that shell, so the U is smaller, often by half, where the shell's band mixes with another.", "Band gap: those U's give 4.17 eV (Quantum ESPRESSO, which checks it, gives 4.20 eV). It is direct. In plain PBEsol, on the same structure, the gap is 3.14 eV."]}, "run_times": {"this_calculation": ["Octopus, PBEsol ACBN0 self-consistent DFT+U ground state with a second run without U (12 atoms, 32 k-points, 30×30×40 real-space grid): 16 min on 16 vCPUs (Intel Xeon)."]}}